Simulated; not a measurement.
{"material": "amorphous Ge₄₆Ga₁₂Sb₁₁Se₃₁", "nominal_atomic_percent": {"Ga": 12.0, "Ge": 46.0, "Sb": 11.0, "Se": 31.0}, "how_its_cells_were_made": "A learned potential (a NEP) cooled 6 melts of about 100 atoms (starting temperature 1200 K) at 0.7 K/ps, under 0.3 GPa, and another, PET-MAD, annealed them. VASP, in r²SCAN+rVV10 without spin, then relaxed each glass's atoms and volume at 0 K. The melts were cooled under a load, which was chosen to bring six trial glasses near their measured densities. So fast a quench leaves more disorder than a real glass has, and the composition may really crystallise or unmix.", "cell": "Number 4 of 6. One cell's values scatter about the glass's.", "atoms_in_the_cell": {"Ga": 13, "Ge": 47, "Sb": 11, "Se": 32}, "structure": {"method": "A learned potential's quench, last relaxed in r²SCAN+rVV10 by our DFT code.", "cubic_cell_side_angstrom": 13.849, "positions_angstrom": {"Ga": [[3.19, 4.56, 10.97], [1.92, 12.23, 12.63], [4.78, 8.57, 5.2], [1.68, 12.2, 2.52], [9.48, 8.15, 2.24], [13.82, 9.53, 9.12], [2.12, 6.88, 3.77], [0.87, 10.24, 5.74], [4.04, 12.48, 6.06], [0.8, 9.2, 0.55], [8.5, 1.19, 3.6], [8.77, 8.73, 5.37], [8.72, 10.43, 9.31]], "Ge": [[4.02, 3.71, 0.15], [8.75, 3.61, 10.45], [7.84, 1.92, 7.44], [6.35, 6.37, 12.28], [11.23, 3.33, 0.11], [2.32, 10.34, 8.95], [11.29, 6.76, 8.47], [8.22, 11.58, 13.5], [5.74, 2.66, 12.59], [5.91, 6.38, 5.72], [11.59, 3.29, 7.52], [12.23, 3.63, 11.53], [10.67, 0.35, 9.56], [13.35, 11.86, 12.61], [3.99, 2.96, 6.18], [9.07, 0.06, 13.19], [10.86, 8.91, 11.84], [5.09, 0.08, 2.8], [5.98, 5.81, 3.31], [9.21, 4.92, 4.76], [12.27, 13.09, 5.2], [8.37, 5.96, 2.61], [5.24, 4.73, 7.42], [0.78, 1.44, 0.12], [10.95, 4.51, 9.6], [0.81, 4.4, 11.86], [11.55, 4.75, 5.52], [5.11, 3.76, 2.36], [7.01, 2.21, 2.0], [13.85, 2.24, 7.49], [8.83, 1.09, 10.92], [1.46, 4.45, 4.34], [0.11, 6.72, 11.67], [12.68, 0.29, 12.99], [7.34, 11.35, 11.15], [12.57, 1.32, 10.75], [7.8, 11.58, 2.41], [10.82, 0.28, 3.19], [6.66, 13.61, 7.38], [10.91, 0.95, 0.7], [7.54, 4.3, 12.46], [12.37, 10.59, 10.79], [6.74, 3.52, 9.0], [9.36, 9.34, 13.78], [12.4, 7.14, 6.02], [6.79, 0.85, 13.84], [5.56, 10.55, 6.58]], "Sb": [[5.07, 10.01, 11.42], [10.33, 1.02, 7.02], [3.19, 2.45, 3.69], [12.38, 5.15, 1.6], [4.68, 9.15, 8.67], [6.58, 13.72, 10.18], [3.61, 6.24, 8.93], [12.9, 3.31, 3.74], [8.71, 3.97, 0.9], [1.16, 4.08, 0.66], [4.58, 2.38, 10.28]], "Se": [[0.37, 0.79, 5.66], [7.47, 9.16, 3.41], [3.27, 11.91, 10.59], [8.25, 6.53, 6.46], [2.63, 10.84, 0.72], [4.33, 7.62, 2.85], [1.49, 8.55, 12.15], [13.67, 7.04, 9.23], [0.39, 7.72, 2.38], [7.65, 3.02, 5.24], [5.37, 12.87, 0.59], [9.61, 8.13, 9.83], [0.76, 0.51, 2.3], [7.02, 13.17, 4.3], [10.89, 11.77, 9.2], [1.91, 11.94, 7.16], [4.05, 5.99, 12.98], [2.65, 0.69, 12.75], [4.27, 0.75, 7.26], [13.74, 11.24, 3.82], [6.15, 6.62, 9.91], [10.2, 11.81, 2.85], [0.83, 1.33, 9.55], [1.71, 3.98, 6.89], [8.07, 10.6, 6.82], [11.8, 6.87, 12.62], [2.31, 8.25, 5.87], [7.01, 8.37, 13.45], [3.79, 11.94, 3.72], [10.94, 8.54, 4.39], [12.73, 9.92, 7.02], [12.6, 10.45, 0.52]]}}, "density": {"method": "The volume that VASP's r²SCAN+rVV10 gave after the learned potential's quench.", "known_error": "It was about 4% under the measured density in 32 chalcogenide glasses and films.", "g_per_cm3": 5.12}, "thermal_conductivity": {"method": "Calculated by the harmonic theory of Allen and Feldman, in r²SCAN+rVV10 without spin, by our plane-wave PAW DFT code. That relaxed the cell's atoms again at its volume, to 0.003 eV/Å, and found its force constants by perturbation theory, at 420 eV and Γ. They were interpolated to 4×4×4 wavevectors. The long-ranged forces of the Born charges are left out in this cell, where the filled and empty levels at that k-point, which may be a defect's, lie within 0.5 eV, and the levels there are smeared by 0.05 eV. A mode's diffusivity sums its couplings to the others by the heat flux, and we gave that sum's delta function a Gaussian's standard deviation of 0.47 meV, which is four spacings of the lower half of the modes. The modes have Bose–Einstein statistics, and the structure is frozen at every temperature. Anharmonicity, the long free paths of sound waves, any electrons' heat and a film's interfaces are left out.", "known_error": "It usually reads low, and it failed its check on changes. For about 35 chalcogenide glasses and films at room temperature, it gave a median of about 0.75 of the measured value, and 0.6 to 1.15 for eight in ten. Most bulk selenides read about 0.7, as did Ge₂Sb₂Te₅, the best-measured film, while one laboratory's films and two Te-rich glasses mostly read high. It followed the changes among bulk Ge–Ga–Se glasses, but among like tellurides it did worse than assuming none. Other temperatures are unchecked, and many such glasses soften or crystallise below 600 K.", "at_300_k_w_per_m_k": 0.244, "along_x_y_and_z_at_300_k_w_per_m_k": [0.228, 0.247, 0.256], "by_temperature_w_per_m_k": {"100 K": 0.211, "150 K": 0.23, "200 K": 0.238, "250 K": 0.241, "300 K": 0.244, "400 K": 0.246, "500 K": 0.247, "600 K": 0.248}}, "run_times": ["r²SCAN+rVV10 relaxation, perturbation theory and Allen–Feldman sums in our DFT code (103 atoms): 3,830 s on 16 vCPUs (AMD EPYC)."]}